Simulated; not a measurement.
{"formula": "ScFeP", "space_group": "Pnma", "property": "magnetic ordering temperature, exchange couplings and magnons", "method": {"name": "r²SCAN linear response, with a classical Monte Carlo", "program": "The DFT code and UppASD 6.0.2"}, "notes": ["These values belong to the calculated collinear order, which may well not be the real one, and another order would have others.", "The spins are turned slightly, with all the electrons free to relax, and the energy is mapped on E = −Σ J e·e over pairs of unit vectors, so a positive J favours parallel spins.", "The Curie–Weiss temperature is much rougher than an ordering temperature, and can have the wrong sign where couplings compete.", "A coupling's neighbours are the number of such pairs that an atom of its first site has, on average.", "The remaining notes are on the crystal's structure and ground state.", "r²SCAN puts the magnetic metals Cr, Fe and Co too low in energy beside many of their compounds, so one that has been made can seem unstable, most of all where that element is among its competing phases.", "r²SCAN can give a metal moments that are too large, or that the real one lacks, and can choose the wrong order."], "structure": {"cell": {"a": 6.399, "b": 3.631, "c": 7.463}, "sites": [["Sc", "4c", 0.0409, 0.25, 0.1726], ["Fe", "4c", 0.1266, 0.25, 0.5536], ["P", "4c", 0.2576, 0.25, 0.8665]], "relaxed_in": "r²SCAN", "starting_structure": "a calculated one from the Open Quantum Materials Database"}, "values": {"curie_temperature_K": 979, "mean_field_temperature_K": 1510, "curie_weiss_temperature_K": 1510, "model_keeps_the_order": true, "magnon_bandwidth_meV": 579, "spin_wave_stiffness_meV_Å2": 739, "exchange_stiffness_pJ_per_m": 14, "mean_spins_with_what_they_induce_μB": {"Fe": 2.01}, "chief_couplings": [{"pair": "Fe–Fe", "distance_Å": 2.56, "neighbours": 2, "J_meV": 109.9}, {"pair": "Fe–Fe", "distance_Å": 3.63, "neighbours": 2, "J_meV": 40.6}, {"pair": "Fe–Fe", "distance_Å": 4.34, "neighbours": 2, "J_meV": 4.0}, {"pair": "Fe–Fe", "distance_Å": 4.44, "neighbours": 4, "J_meV": 8.8}, {"pair": "Fe–Fe", "distance_Å": 5.17, "neighbours": 2, "J_meV": 12.8}, {"pair": "Fe–Fe", "distance_Å": 5.66, "neighbours": 4, "J_meV": 1.4}]}, "ground_state": {"method": "r²SCAN", "program": "dft", "energy_above_hull_meV_per_atom": 62, "magnetic_order": "ferromagnetic"}, "notes_on_the_results": {"notes": ["In this calculation it is a metal. The moment on Sc (0.30 μB) counts as induced, and not as a spin. Induced moments are by Hirshfeld's partitioning.", "All of one atom's couplings add up to: Fe +390 meV. The model fades them out between 12 and 24 Å, and each sum is of the faded ones, though the chief couplings are given whole.", "In the model this order is stable against every small turn, so no spiral, canting or other order lies lower.", "The magnons are from linear spin-wave theory without anisotropy. Their stiffness is the geometric mean of three principal values that run from 470 to 1100 meV Å². The higher magnons would be broadened by the electrons' spin flips.", "The response is on a k-mesh of 500 points, with a smearing of 0.1 eV.", "A metal's distant couplings converge slowly. In our test on 142 metals of up to 16 atoms, by the force theorem, a k-mesh 1.5 times as fine, with the couplings faded out by 36 Å, changed the mean-field temperature by a median 1%. It changed those stiffnesses and magnon speeds that we would give as values by a median 3%, and one in ten by over 14%, and it reversed the order's stability against small turns in 9 of the metals."]}, "run_times": {"this_property": ["r²SCAN single point (12 atoms, 90 k-points, spin-polarised, light settings): 14 s on 4 vCPUs (Intel Xeon).", "r²SCAN single point with exchange couplings (12 atoms, 500 k-points, spin-polarised): 13 min on 8 vCPUs (Intel Xeon).", "UppASD, classical Heisenberg Monte Carlo temperature scan with the model's ground state and spin waves (4 spins and 2,656 couplings per cell, supercells of some thousands of spins): 4.0 min on 4 vCPUs (AMD EPYC).", "Together these used 2.0 vCPU-hours."]}}